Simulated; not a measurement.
{"series": "Capture at the (0/-1) level of defects on a site of Ga in wurtzite GaN", "what_changes": "the atom that is put in", "about": "These values are gathered from the members' own records, and the series may have further members that aren't given here. A pair of members is compared in the methods that have both. The methods disagree on it if two put it in opposite orders, each by more than any stated margin, and it's otherwise too close to tell if one is within that margin. Signs are counted likewise. A percentage is null where the mean size is within the margin. Agreement between methods doesn't show that they're right.", "quantities": [{"quantity": "the level above the valence band, in eV", "methods_and_checks": ["DFT, in supercells of 120 to 224 sites, with the screened hybrid HSE06, r²SCAN with 1/ε∞ of exact exchange (DD-r²SCAN), the middle-range hybrid HISS and plain r²SCAN. Each has its own band edges and its own curves, along the line between the two charges' minima. A small v is a vacancy. HSE06's levels passed their lab check, missing 55 measured ones, mostly in Si, Ge and GaN, by 0.13 eV on average (10% of the gap), while HISS's and r²SCAN's failed it. HSE06's differences within a host missed by 0.14 eV, nearly their own mean size, its only three in oxides were about 0.4 eV too shallow, and no gate oxide or silicon nitride was checked."], "members": [{"member": "v_Ga", "note": "Its own record has further notes.", "HSE06": 1.42, "HISS": 1.84}, {"member": "Li_Ga", "note": "Its own record has further notes."}, {"member": "Be_Ga", "note": "Its own record has further notes. It's outside the gap in r²SCAN.", "HSE06": 0.42, "DD-r²SCAN": 0.73, "HISS": 0.9, "r²SCAN": -0.06}, {"member": "Na_Ga", "note": "Its own record has further notes.", "HSE06": 0.86, "DD-r²SCAN": 1.14, "HISS": 1.25}, {"member": "K_Ga", "note": "Its own record has further notes.", "HSE06": 1.17, "DD-r²SCAN": 1.47, "r²SCAN": 0.71}, {"member": "Ca_Ga", "HSE06": 0.49, "DD-r²SCAN": 0.77, "HISS": 0.85}, {"member": "Cr_Ga", "note": "It's outside the gap in r²SCAN.", "HSE06": 3.01, "DD-r²SCAN": 3.24, "HISS": 3.14, "r²SCAN": 2.72}, {"member": "Mn_Ga", "HSE06": 1.61, "DD-r²SCAN": 1.76, "HISS": 1.68, "r²SCAN": 1.42}, {"member": "Fe_Ga", "note": "Its own record has further notes. It's outside the gap in r²SCAN.", "HSE06": 2.72, "DD-r²SCAN": 3.07, "HISS": 2.76, "r²SCAN": 2.48}, {"member": "Co_Ga", "HSE06": 1.47, "DD-r²SCAN": 1.68}, {"member": "Ni_Ga", "HSE06": 1.66, "HISS": 1.67}, {"member": "Cu_Ga", "note": "Its own record has further notes.", "HISS": 1.1, "r²SCAN": 0.93}, {"member": "Zn_Ga", "DD-r²SCAN": 0.59, "HISS": 0.65, "r²SCAN": 0.2}, {"member": "Sr_Ga", "note": "Its own record has further notes.", "HSE06": 0.76, "DD-r²SCAN": 1.05, "HISS": 1.13}, {"member": "Rh_Ga", "HSE06": 2.04, "HISS": 2.15}, {"member": "Pd_Ga", "DD-r²SCAN": 2.25, "HISS": 2.2, "r²SCAN": 1.66}, {"member": "Ag_Ga", "DD-r²SCAN": 1.47, "HISS": 1.47}, {"member": "Cd_Ga", "HISS": 0.75}, {"member": "Ir_Ga", "HSE06": 2.57, "DD-r²SCAN": 2.7, "HISS": 2.82, "r²SCAN": 2.1}, {"member": "Pt_Ga", "note": "Its own record has further notes.", "HSE06": 2.38, "DD-r²SCAN": 2.63, "HISS": 2.72}, {"member": "Au_Ga", "r²SCAN": 1.14}, {"member": "Hg_Ga", "DD-r²SCAN": 0.96, "r²SCAN": 0.38}, {"member": "Pb_Ga", "note": "It's outside the gap in r²SCAN.", "HSE06": 3.1, "DD-r²SCAN": 3.34, "HISS": 3.53}]}, {"quantity": "the mean of the two charges' relaxation energies, in eV", "methods_and_checks": ["DFT, in supercells of 120 to 224 sites, with the screened hybrid HSE06, r²SCAN with 1/ε∞ of exact exchange (DD-r²SCAN), the middle-range hybrid HISS and plain r²SCAN. Each has its own band edges and its own curves, along the line between the two charges' minima. A small v is a vacancy. These missed their lab check: 20 in HSE06, mostly in GaN, were too large by 0.17 eV on average (53% of their mean), as an offset and not a factor, though changes within a host were good to 28%."], "members": [{"member": "v_Ga", "note": "Its own record has further notes.", "HSE06": 0.51, "DD-r²SCAN": 0.54}, {"member": "Li_Ga", "note": "Its own record has further notes. HSE06's, DD-r²SCAN's and r²SCAN's rest on an extended curve.", "HSE06": 0.57, "DD-r²SCAN": 0.65, "r²SCAN": 0.24}, {"member": "Be_Ga", "note": "Its own record has further notes. HSE06's, DD-r²SCAN's, HISS's and r²SCAN's rest on an extended curve.", "HSE06": 1.04, "DD-r²SCAN": 1.15}, {"member": "Na_Ga", "note": "Its own record has further notes.", "HSE06": 0.51, "HISS": 0.71}, {"member": "K_Ga", "note": "Its own record has further notes.", "HISS": 0.75, "r²SCAN": 0.33}, {"member": "Ca_Ga", "note": "HSE06's, DD-r²SCAN's and r²SCAN's rest on an extended curve.", "r²SCAN": 0.2}, {"member": "Cr_Ga", "DD-r²SCAN": 0.73, "r²SCAN": 0.54}, {"member": "Mn_Ga", "HSE06": 0.69, "DD-r²SCAN": 0.68, "HISS": 0.76}, {"member": "Fe_Ga", "note": "Its own record has further notes.", "HSE06": 0.54}, {"member": "Co_Ga", "HSE06": 0.51, "r²SCAN": 0.42}, {"member": "Ni_Ga", "HSE06": 0.54, "DD-r²SCAN": 0.57, "HISS": 0.61}, {"member": "Cu_Ga", "note": "Its own record has further notes.", "HSE06": 0.43, "HISS": 0.63}, {"member": "Zn_Ga", "note": "HSE06's, DD-r²SCAN's and HISS's rest on an extended curve.", "HSE06": 0.38, "DD-r²SCAN": 0.51, "HISS": 0.78}, {"member": "Sr_Ga", "note": "Its own record has further notes.", "DD-r²SCAN": 0.65}, {"member": "Rh_Ga", "HSE06": 0.65, "HISS": 0.73}, {"member": "Pd_Ga", "DD-r²SCAN": 0.49}, {"member": "Ag_Ga", "DD-r²SCAN": 0.41}, {"member": "Cd_Ga", "note": "HSE06's and DD-r²SCAN's rest on an extended curve.", "DD-r²SCAN": 0.43, "r²SCAN": 0.2}, {"member": "Ir_Ga", "DD-r²SCAN": 0.69, "HISS": 0.73, "r²SCAN": 0.61}, {"member": "Pt_Ga", "note": "Its own record has further notes.", "HSE06": 0.59, "r²SCAN": 0.59}, {"member": "Au_Ga"}, {"member": "Hg_Ga", "note": "r²SCAN's rests on an extended curve."}, {"member": "Pb_Ga", "DD-r²SCAN": 0.64, "HISS": 0.73, "r²SCAN": 0.51}]}, {"quantity": "the classical barrier to capturing an electron, in eV, where the level is in the gap and the curves give one under 2.5", "methods_and_checks": ["DFT, in supercells of 120 to 224 sites, with the screened hybrid HSE06, r²SCAN with 1/ε∞ of exact exchange (DD-r²SCAN), the middle-range hybrid HISS and plain r²SCAN. Each has its own band edges and its own curves, along the line between the two charges' minima. A small v is a vacancy. These missed their lab check: half of 16 in HSE06 were 0.12 to 2.3 eV where the measured activation energy is under 0.09, so a high one doesn't show that the real capture is slow."], "members": [{"member": "v_Ga", "note": "Its own record has further notes. HSE06's and HISS's rest on an extended curve."}, {"member": "Li_Ga", "note": "Its own record has further notes. HSE06's is 1.4 to 2.3, by where the extension begins. DD-r²SCAN's and HISS's rest on an extended curve. In HSE06 the range of the electron's barrier includes an extension from a point at which two orbitals seem to mix, which tends to be too high."}, {"member": "Be_Ga", "note": "Its own record has further notes."}, {"member": "Na_Ga", "note": "Its own record has further notes. HSE06's is 1.4 to over 2.5, by where the extension begins. DD-r²SCAN's and HISS's rest on an extended curve. In HSE06 the range of the electron's barrier includes an extension from a point at which two orbitals seem to mix, which tends to be too high."}, {"member": "K_Ga", "note": "Its own record has further notes. HSE06's is 0.7 to 1.7, by where the extension begins. DD-r²SCAN's and HISS's rest on an extended curve. In HSE06 the range of the electron's barrier includes an extension from a point at which two orbitals seem to mix, which tends to be too high. In r²SCAN the carrier moves to other atoms on the way to the conduction band, and the curves follow it."}, {"member": "Ca_Ga"}, {"member": "Cr_Ga", "HSE06": 0.09, "DD-r²SCAN": 0.03, "HISS": 0.0}, {"member": "Mn_Ga", "r²SCAN": 0.04}, {"member": "Fe_Ga", "note": "Its own record has further notes.", "HSE06": 0.0, "DD-r²SCAN": 0.0}, {"member": "Co_Ga"}, {"member": "Ni_Ga", "note": "HSE06's, DD-r²SCAN's, HISS's and r²SCAN's rest on an extended curve.", "DD-r²SCAN": 0.76, "r²SCAN": 0.09}, {"member": "Cu_Ga", "note": "Its own record has further notes. HSE06's, DD-r²SCAN's and r²SCAN's rest on an extended curve."}, {"member": "Zn_Ga"}, {"member": "Sr_Ga", "note": "Its own record has further notes."}, {"member": "Rh_Ga", "r²SCAN": 0.01}, {"member": "Pd_Ga", "note": "HSE06's, DD-r²SCAN's, HISS's and r²SCAN's rest on an extended curve.", "r²SCAN": 0.04}, {"member": "Ag_Ga", "note": "HSE06's, DD-r²SCAN's, HISS's and r²SCAN's rest on an extended curve."}, {"member": "Cd_Ga"}, {"member": "Ir_Ga", "HSE06": 0.0, "DD-r²SCAN": 0.03, "HISS": 0.09, "r²SCAN": 0.05}, {"member": "Pt_Ga", "note": "Its own record has further notes. HSE06's, DD-r²SCAN's, HISS's and r²SCAN's rest on an extended curve.", "HSE06": 0.02, "DD-r²SCAN": 0.07, "r²SCAN": 0.01}, {"member": "Au_Ga", "note": "HSE06's, DD-r²SCAN's, HISS's and r²SCAN's rest on an extended curve."}, {"member": "Hg_Ga"}, {"member": "Pb_Ga", "DD-r²SCAN": 0.03, "HISS": 0.01}]}, {"quantity": "the classical barrier to capturing a hole, in eV, where the level is in the gap and the curves give one under 2.5", "methods_and_checks": ["DFT, in supercells of 120 to 224 sites, with the screened hybrid HSE06, r²SCAN with 1/ε∞ of exact exchange (DD-r²SCAN), the middle-range hybrid HISS and plain r²SCAN. Each has its own band edges and its own curves, along the line between the two charges' minima. A small v is a vacancy. These missed their lab check: half of 16 in HSE06 were 0.12 to 2.3 eV where the measured activation energy is under 0.09, so a high one doesn't show that the real capture is slow."], "members": [{"member": "v_Ga", "note": "Its own record has further notes. HSE06's and HISS's rest on an extended curve."}, {"member": "Li_Ga", "note": "Its own record has further notes. HSE06's, DD-r²SCAN's, HISS's and r²SCAN's rest on an extended curve.", "HSE06": 0.01, "DD-r²SCAN": 0.06, "HISS": 0.03, "r²SCAN": 0.0}, {"member": "Be_Ga", "note": "Its own record has further notes. HSE06's, DD-r²SCAN's and HISS's rest on an extended curve.", "HSE06": 0.09, "DD-r²SCAN": 0.04, "HISS": 0.04}, {"member": "Na_Ga", "note": "Its own record has further notes. HSE06's, DD-r²SCAN's, HISS's and r²SCAN's rest on an extended curve.", "r²SCAN": 0.06}, {"member": "K_Ga", "note": "Its own record has further notes. HSE06's is 0.1 to 0.3, by where the extension begins. DD-r²SCAN's, HISS's and r²SCAN's rest on an extended curve. In HSE06 the range of the hole's barrier includes an extension from a point at which two orbitals seem to mix, which tends to be too high."}, {"member": "Ca_Ga", "note": "HSE06's, DD-r²SCAN's, HISS's and r²SCAN's rest on an extended curve.", "HSE06": 0.0, "DD-r²SCAN": 0.02, "HISS": 0.01, "r²SCAN": 0.0}, {"member": "Cr_Ga", "note": "HSE06's, DD-r²SCAN's and HISS's rest on an extended curve."}, {"member": "Mn_Ga", "note": "HSE06's, DD-r²SCAN's and r²SCAN's rest on an extended curve."}, {"member": "Fe_Ga", "note": "Its own record has further notes."}, {"member": "Co_Ga", "note": "HSE06's, DD-r²SCAN's and HISS's rest on an extended curve."}, {"member": "Ni_Ga", "note": "HISS's rests on an extended curve.", "r²SCAN": 0.71}, {"member": "Cu_Ga", "note": "Its own record has further notes. HSE06's, DD-r²SCAN's and r²SCAN's rest on an extended curve."}, {"member": "Zn_Ga", "note": "HSE06's, DD-r²SCAN's, HISS's and r²SCAN's rest on an extended curve.", "HSE06": 0.0, "DD-r²SCAN": 0.03, "HISS": 0.0, "r²SCAN": 0.0}, {"member": "Sr_Ga", "note": "Its own record has further notes. HSE06's, DD-r²SCAN's, HISS's and r²SCAN's rest on an extended curve.", "HSE06": 0.02, "HISS": 0.07, "r²SCAN": 0.01}, {"member": "Rh_Ga", "note": "HSE06's, DD-r²SCAN's, HISS's and r²SCAN's rest on an extended curve."}, {"member": "Pd_Ga"}, {"member": "Ag_Ga", "note": "HSE06's, DD-r²SCAN's, HISS's and r²SCAN's rest on an extended curve."}, {"member": "Cd_Ga", "note": "HSE06's, DD-r²SCAN's, HISS's and r²SCAN's rest on an extended curve.", "HSE06": 0.02, "HISS": 0.04, "r²SCAN": 0.0}, {"member": "Ir_Ga", "note": "HSE06's, DD-r²SCAN's, HISS's and r²SCAN's rest on an extended curve."}, {"member": "Pt_Ga", "note": "Its own record has further notes."}, {"member": "Au_Ga", "note": "HSE06's, DD-r²SCAN's, HISS's and r²SCAN's rest on an extended curve."}, {"member": "Hg_Ga", "note": "HSE06's, DD-r²SCAN's, HISS's and r²SCAN's rest on an extended curve.", "r²SCAN": 0.02}, {"member": "Pb_Ga", "note": "HSE06's rests on an extended curve."}]}]}